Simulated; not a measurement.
{"formula": "LiUIBr4", "space_group": "C2/m", "property": "magnetic ordering temperature, exchange couplings and magnons", "method": {"name": "r²SCAN+U (U = 1 eV on uranium) fit to collinear orders' energies, with a classical Monte Carlo", "program": "The DFT code and UppASD 6.0.2", "known_error": "Our tests had too few crystals with such spins to give its error."}, "notes": ["These values belong to the calculated collinear order, which may well not be the real one, and another order would have others.", "The couplings are from the energies of collinear orders, with the relaxed crystal held. 14 runs were made, in cells of up to 28 atoms. The k-meshes have 8 to 18 points.", "The Curie–Weiss temperature is much rougher than an ordering temperature, and can have the wrong sign where couplings compete.", "With the same couplings, quantum spins S would have mean-field and Curie–Weiss temperatures (S + 1)/S times as large as these classical ones.", "With a U the couplings and magnons may still be too strong. Classical spins order too low, which can hide that in the temperature.", "The remaining notes are on the crystal's structure and ground state.", "The ground state's moments on uranium are the spins alone, without the orbital moments that spin–orbit coupling brings. The real moments on uranium, and their order, may be quite different, or they may vanish.", "In our tests on UO₂, CeO₂ and CeF₃, the gap in r²SCAN+U was about 1 to 3 eV too narrow (against the measured gaps in Chen and Kaltsoyannis, J. Phys. Chem. C 126, 11426, 2022; Lukens et al., Chemical Science, 2023; and Itoh et al., Journal of Luminescence, 2009).", "With spin–orbit coupling a gap in r²SCAN+U is usually too narrow, so it needn't be nearer the real one than the gap without.", "r²SCAN+U can choose the wrong magnetic order, or give one to a crystal that really has none."], "caution": "Some of these results are doubtful; see the notes after them.", "values": {"neel_temperature_K": null}, "structure": {"cell": {"a": 12.069, "b": 9.238, "c": 11.928, "beta": 118.43}, "sites": [["Li", "4i", 0.1938, 0, 0.3384], ["U", "4i", 0.4501, 0, 0.7861], ["I", "4i", 0.3094, 0, 0.9498], ["Br", "4i", 0.2226, 0, 0.5649], ["Br", "4i", 0.3941, 0, 0.323], ["Br", "8j", 0.0464, 0.2029, 0.2026]], "relaxed_in": "r²SCAN+U (U = 1 eV on uranium)", "starting_structure": "a calculated one from the Alexandria database"}, "ground_state": {"method": "r²SCAN+U", "program": "dft", "energy_above_hull_meV_per_atom": 45, "magnetic_order": "antiferromagnetic", "kind_of_order_is_decided_in_this_method": false}, "notes_on_the_results": {"notes": ["Because of the f moments of U, none of the figures below is given as a value.", "They are fitted to E = −Σ J e·e over pairs of unit vectors, so a positive J favours parallel spins. There are 6 couplings, out to 9.2 Å, which take in those of longer bonds. Of the couplings, 2 are too small to tell from none, and taken as none. The fit misses the energies by 0.00 meV per spin, where those energies span 1.7 meV per spin. The spins are U 2.0 μB, by the orders' net moments. Spin–orbit coupling is left out, and the functional describes the f moments of U badly, so what follows may be far from the truth.", "The chief couplings in meV, each with the first atom's number of such neighbours and how their spins lie: U–U +1.31 (1 at 4.65 Å, parallel), −0.01 (2 at 7.74 Å, half opposed), −0.01 (2 at 8.04 Å, half opposed), −0.20 (2 at 9.24 Å, opposed).", "All of one atom's couplings add up to: U +1.70 meV. In such a sum each counts as positive where it favours this order. In the model, parallel spins lie 0.41 meV per spin above this order, with the structure held.", "In the model this order is stable against every small turn, so no spiral, canting or other order lies lower.", "In a classical Monte Carlo (UppASD) it orders at 0.19 K, against 6.6 K in mean field. Its couplings of over a twentieth of the strongest join the spins only into chains. The Monte Carlo's figure then rests on what little holds the order together, and on the shape of the sample that was simulated, so it isn't given as a value. Whether and where the real crystal orders would also depend on quantum fluctuations and on the anisotropy, which is left out. The Curie–Weiss temperature is +3.4 K for these classical spins.", "Magnons, by UppASD's linear spin-wave theory without anisotropy: their band is 3.0 meV wide, and long waves travel at 0.56 km/s in the fastest direction. The long waves' speed in the slowest direction couldn't be settled. But the long waves depend too much on distant couplings for that to be given as a value.", "The remaining notes are on the crystal's structure and ground state.", "The magnetic order is undecided, since the lowest states are too close to rank with confidence."]}, "run_times": {"this_property": ["r²SCAN+U single point, 12 runs (28 atoms, spin-polarised): from 27 s (9 k-points) to 81 s (8 k-points) on 16 vCPUs, summing to 9.4 min.", "r²SCAN+U single point, 2 runs (14 atoms, 18 k-points, spin-polarised): 50 to 95 s each on 4 vCPUs (AMD EPYC).", "UppASD, classical Heisenberg Monte Carlo temperature scan with the model's ground state and spin waves (4 spins and 14 couplings per cell, supercells of some thousands of spins): 19 s on 16 vCPUs (Intel Xeon).", "Together these used 2.8 vCPU-hours."]}}